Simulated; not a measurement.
{"formula": "LaRhAsO", "space_group": "P4/nmm", "property": "a calculation that gave no result", "of": {"calculation": "magnetocrystalline anisotropy", "settings": {"functional": "r2SCAN", "self-consistent": false}}, "method": {"name": "magnetocrystalline anisotropy, for the crystal as relaxed in r²SCAN", "program": "dft"}, "caution": "The crystal's structure or ground state is in some doubt; see the notes after the results.", "structure": {"origin_choice": 2, "cell": {"a": 4.124, "c": 8.594}, "sites": [["La", "2c", 0.25, 0.25, 0.3604], ["Rh", "2a", 0.75, 0.25, 0], ["As", "2c", 0.25, 0.25, 0.8476], ["O", "2b", 0.75, 0.25, 0.5]], "relaxed_in": "r²SCAN", "starting_structure": "a calculated one from the Alexandria database"}, "ground_state": {"method": "r²SCAN", "program": "dft", "energy_above_hull_meV_per_atom": 0, "magnetic_order": "ferromagnetic", "kind_of_order_is_decided_in_this_method": false}, "notes_on_the_results": {"notes": ["The anisotropy is not settled, since the spins' response to spin–orbit coupling could not be solved.", "The remaining notes are on the crystal's structure and ground state.", "The magnetic order is undecided, since the lowest states are too close to rank with confidence. DFT often gives a metal weak moments that the real one lacks, so this one's may not be real."]}, "run_times": {"this_calculation": ["r²SCAN single point with force-theorem magnetic anisotropy, stopped by an error (8 atoms, 405 k-points, spin-polarised): 21 s on 16 vCPUs (AMD EPYC)."]}}